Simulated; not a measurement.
{"formula": "Hf3Te", "space_group": "I-4", "property": "relaxed structure and formation energy", "method": {"name": "r²SCAN", "program": "dft", "known_error": "On compounds other than oxides and halides in our tests, it missed measured formation enthalpies by 0.06 eV per atom and volumes by 1.6% on average. Its competing phases and elements may have used any of our builds. Put on one zero, their energies agreed within 0.13 meV per atom in nine of ten, but about one magnetic run in fifty ended in another state."}, "notes": ["A learned potential took the relaxation's first steps, and DFT finished it. No distortion of lower symmetry was looked for, except any that an order of spins or orbitals brings, so the crystal may be unstable against one.", "The values with spin–orbit coupling rest on a further run, with no atom moved. All the others leave it out.", "The hull is built from a list of measured and predicted phases of these elements, in the same method. Most of those were relaxed by a learned potential and then loosely by DFT, which in a few left the potential's cell as it was.", "In our tests the cohesive energies of 22 transition metals missed by 0.4 eV per atom on average, and a compound carries its elements' errors in proportion.", "The states at the Fermi level are averaged over about 0.1 eV.", "A label such as Hf1 counts that element's sites, in the structure's order.", "The formation energy is relative to hcp Hf and trigonal Te.", "Our list of phases has no other structure of this formula, so none was compared."], "structure": {"cell": {"a": 11.215, "c": 5.596}, "sites": [["Hf", "8g", 0.0175, 0.1432, 0.2287], ["Hf", "8g", 0.0831, 0.6026, 0.0445], ["Hf", "8g", 0.1878, 0.7171, 0.4858], ["Te", "8g", 0.0306, 0.2118, 0.7273]], "relaxed_in": "r²SCAN", "before_relaxation": {"source": "a calculated one from the Open Quantum Materials Database", "space_group": "I-4", "cell": {"a": 11.223, "c": 5.616}, "sites": [["Hf", "8g", 0.0183, 0.1438, 0.2272], ["Hf", "8g", 0.0828, 0.6034, 0.0443], ["Hf", "8g", 0.1878, 0.7172, 0.4858], ["Te", "8g", 0.0307, 0.2117, 0.7266]]}}, "values": {"formation_energy_eV_per_atom": -0.396, "energy_above_hull_meV_per_atom": 41, "cohesive_energy_eV_per_atom": 5.73, "band_gap_eV": 0.0, "states_at_fermi_level_per_eV_per_atom": 0.58, "unenhanced_sommerfeld_coefficient_mJ_per_K2_per_mol_of_atoms": 1.37, "density_g_per_cm3": 12.51, "volume_Å3_per_atom": 22.0, "magnetic_order": "none", "formation_energy_with_spin_orbit_eV_per_atom": -0.393, "band_gap_with_spin_orbit_eV": 0.0, "states_at_fermi_level_with_spin_orbit_per_eV_per_atom": 0.59, "dimensions_of_bonding": 3, "is_polar": false, "nearest_neighbours_Å": {"Hf–Te": 2.87}, "neighbours": {"Hf1": "4 Te at 2.88 to 2.93 Å and 8 Hf at 3.13 to 3.46 Å", "Hf2": "2 Te at 2.87 and 3.02 Å and 10 Hf at 2.96 to 3.59 Å", "Hf3": "3 Te (1 at 2.87, 1 at 2.91 and 1 at 3.08 Å) and 10 Hf at 3.02 to 3.59 Å", "Te": "9 Hf at 2.87 to 3.08 Å"}, "lowest_mixture_of_other_formulas": [{"formula": "Hf3Te2", "space_group": "I4/mmm", "share_of_atoms": 0.625, "formation_energy_eV_per_atom": -0.698, "structure_is_from": "the Materials Project"}, {"formula": "Hf", "share_of_atoms": 0.375}], "energy_above_that_mixture_meV_per_atom": 41}, "notes_on_the_results": {"notes": ["Through its 4 Te, Hf1 shares edges with 7 Hf, and corners with 18 Hf (Hf–Te–Hf 66 to 149°). Through its 2 Te, Hf2 shares an edge with 1 Hf, and corners with 14 Hf (Hf–Te–Hf 66 to 146°). Through its 3 Te, Hf3 shares edges with 3 Hf, and corners with 18 Hf (Hf–Te–Hf 65 to 140°).", "The relaxed crystal is itself among the listed phases, one built by analogy with a form of Zr₃Te.", "No lower state came from starting with parallel or opposed spins."]}, "run_times": {"relaxation_and_ground_state": ["The learned potential PET-MAD, first guess at the structure, which DFT may not use (16 atoms): 10 s on 4 vCPUs (Intel Xeon).", "r²SCAN single point, 10 runs: from 57 s (16 atoms, 160 k-points, spin-polarised, light settings) to 8.0 min (32 atoms, 80 k-points, spin-polarised, light settings) on 4 vCPUs, summing to 29 min.", "r²SCAN single point, 2 runs (32 atoms, 96 k-points, spin-polarised, light settings): 9 to 10 s each on one H100 GPU.", "r²SCAN relaxation (16 atoms, 160 k-points, 7 steps): 56 s on 16 vCPUs (AMD EPYC).", "r²SCAN single point with band energies (16 atoms, 160 k-points, bands at 101 k-points): 3.0 min on 4 vCPUs (Intel Xeon 6975P-C).", "r²SCAN single point with density of states (16 atoms, 81 k-points, 648-point k-mesh for the density of states): 59 s on 4 vCPUs (Intel Xeon 6975P-C).", "r²SCAN+SOC single point with density of states (16 atoms, 81 k-points, 648-point k-mesh for the density of states): 1.8 min on 16 vCPUs (AMD EPYC).", "Together these used 2.9 vCPU-hours and 19 s of an H100."]}}